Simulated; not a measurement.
{"title": "Later ligand exchange, on hydroxylated monoclinic ZrO₂(-111), with 4.5 bridging OH per nm²: first ZrCp(NMe₂)₃ binds at O–H and loses NMe₂ as HNMe₂; then the grafted group loses NMe₂ as HNMe₂ to another O–H; and in this step the grafted group loses NMe₂ as HNMe₂ to another O–H", "sort": "later ligand exchange", "process": "Steps of this sort occur in a precursor's half-cycle of atomic layer deposition. These molecules and this surface are one of many combinations that were calculated for comparison, and need not be a working process.", "equation": "O–H* + (O)₂Zr(C₅H₅)(NMe₂)* → (O)₃Zr(C₅H₅)* + HNMe₂", "notation": "A star marks what is bound to the surface. The atoms before a grafted atom count the surface's hydrogens that its ligands have taken, and it may be bonded to more. Cp is cyclopentadienyl and NMe₂ is dimethylamido.", "surface": "hydroxylated monoclinic ZrO₂(-111), with 4.5 bridging OH per nm², carrying the product of O–H* + ZrCp(NMe₂)₃ → O–Zr(C₅H₅)(NMe₂)₂* + HNMe₂, and then of O–H* + O–Zr(C₅H₅)(NMe₂)₂* → (O)₂Zr(C₅H₅)(NMe₂)* + HNMe₂. Its Zr atom is bonded to three O of the face's own", "molecules": ["ZrCp(NMe₂)₃, (cyclopentadienyl)tris(dimethylamido)zirconium", "HNMe₂, dimethylamine"], "series": [{"series": "on several surfaces: first ZrCp(NMe₂)₃ binds at X–H and loses NMe₂ as HNMe₂; then the grafted group loses NMe₂ as HNMe₂ to another X–H; and in this step the grafted group loses NMe₂ as HNMe₂ to another X–H", "what_changes": "the surface", "here": "hydroxylated monoclinic ZrO₂(-111), with 4.5 bridging OH per nm²"}, {"series": "on hydroxylated monoclinic ZrO₂(-111), with 4.5 bridging OH per nm²: first a precursor of Zr binds at O–H and loses NMe₂ as HNMe₂; then the grafted group loses NMe₂ as HNMe₂ to another O–H; and in this step the grafted group loses NMe₂ as HNMe₂ to another O–H", "what_changes": "the rest of the precursor", "here": "ZrCp(NMe₂)₃"}, {"series": "on hydroxylated monoclinic ZrO₂(-111), with 4.5 bridging OH per nm²: ZrCp(NMe₂)₃ loses one NMe₂ after another, the first as it arrives from the gas", "what_changes": "the number of ligands already lost", "here": 2}], "method": {"slab": "The slab was cut from the bulk crystal, with 3 trilayers, of which the lowest is held. Water was split on it, at places that were sought with the learned potential PET-MAD and ranked in r²SCAN+rVV10. Its back has the same ending, which is held too. The cell has r²SCAN+rVV10's own lattice constants. Every OH bridges two Zr, whereas half of those on the like face of HfO₂ are terminal, so the two differ in their sites as well as their cation. For this record DFT relaxed all but the 45 held atoms of the slab's 144 (Zr₃₇C₇H₂₁NO₇₈), in a periodic cell of 11.97 by 12.18 Å at 114° (1.33 nm²) that is 27.5 Å high.", "dft": "Plane-wave PAW DFT in our DFT code, with a cutoff of 540 eV (around which the plane waves fade out), the Γ point alone, Gaussian smearing of 0.01 eV and a dipole correction. Each gas is one molecule in a box, at the same cutoff. Structures were converged on r²SCAN+rVV10's own forces, to 0.03 eV/Å unless a doubt says otherwise, by our optimiser, in which a learned potential only chooses the next point. Each energy is then a single point with a search for lower electronic states, magnetic ones included. The values in HSE06-D3(BJ), rev-vdW-DF2, RPBE and ωB97M-V are such single points on r²SCAN+rVV10's structures, and not those methods' own minima or saddles. RPBE has no dispersion term, so can put a state that dispersion binds, as it does a large adsorbed molecule, far too high.", "search": "Paths were searched with the potential PET-MAD (PET-MAD-S 1.6, learned from r²SCAN without spin), with D3(BJ) added. From 5 choices of reacting atoms it relaxed 195 poses with the bonds half made, tried to climb from 17 of them to saddles, and drove the bonds from 20 other starts, and found 32 paths, repeats included. The choices were of these sorts: at an OH bonded to two Zr, with that group's own hydrogen; at an O atom bonded to three Zr, with the proton of a neighbour, an OH bonded to two Zr; with the proton of an OH bonded to two Zr, the Zr keeping the bonds that it has. A second learned potential made 140 further searches for saddles. 5 of the lowest paths were then tried in DFT. The record gives one that runs downhill from the gas if there is one, and otherwise the lowest, preferring those without side reactions. Each saddle has a negative curvature in DFT, and was followed down on both sides. A lower path, or another reaction altogether, may exist.", "zero_point_terms": "They are harmonic, from the vibrations of 15 atoms at and around the reacting bonds, with all the others held. Each is for r²SCAN+rVV10's own states, and needn't suit a method whose value is between others.", "warnings": "The optimiser's points go through the program's interface for dynamics, which can warn of a trajectory's energy whenever the search jumps to an unrelated structure. A real change of electronic state at a given structure shows against its single point, and is then listed as a doubt."}, "known_errors": ["This sort of step missed our check against measurements. Against 4 measured apparent activation energies, of silanes with silica's OH and of water with Al–CH₃, with zero-point terms added, r²SCAN+rVV10 was off by 0.27 eV on average (31% of their mean size), and too low in 2. On the same structures the error was 0.26 eV (30%) in HSE06-D3(BJ), 0.28 eV (33%) in rev-vdW-DF2, 0.48 eV (56%) in RPBE. Of 5 differences over 0.3 eV between those cases, r²SCAN+rVV10 had the right sign in 3, and was off by 0.45 eV (55%) on average. One reference was measured in supercritical CO₂, and one is our slope through two measured rates. No barrier of a metal precursor, or on a nitride, was checked. As a rough test of energies, one molecule's ligand exchanges in r²SCAN+rVV10 released this share of a whole cycle's measured heat, which includes the film's condensation: 72% for Al₂O₃.", "In 97 random steps of this kind, searched with one potential, a second search with twice the tries found a path more than 0.1 eV lower, or one with no barrier, in 16, where barriers averaged 0.9 eV. Three slower ones hadn't ended, and neither search can find a mechanism that wasn't among its routes.", "On our structures, mostly of non-metals, VASP's single points repeated 133 of r²SCAN+rVV10's barriers to 0.008 eV on average (1% of their mean size), and 159 reaction energies to 0.012 eV (1%). A finer k-mesh moved such values by under 0.01 eV on average (under 1%), and by 0.17 eV at most.", "Energies are electronic ones, extrapolated to no smearing, with no zero-point, thermal or entropy terms and no spin–orbit coupling. They hold for this slab and coverage, and the slab's size wasn't varied for this case."], "reacting_bonds": {"site_and_mechanism": "with the proton of an OH bonded to two Zr, the Zr keeping the bonds that it has", "bonds_to_form": ["H122–N137"], "bonds_to_break": ["O117–H122"], "bonds_free_to_break_or_stay": ["Zr100–N137", "Zr125–N137"]}, "outcome": "One saddle was found on the path. The path's largest rise is from the surface before the step to the products apart.", "values": [{"quantity": "barrier", "definition": "The energy of the saddle less that of the surface before the step. The path itself starts 0.03 eV above the latter, and no barrier between those two was calculated.", "eV": {"r²SCAN+rVV10": 1.09, "HSE06-D3(BJ)": 1.12, "rev-vdW-DF2": 1.03, "RPBE": 1.01, "ωB97M-V": 1.27}, "agreement": "The slab's 4 methods with dispersion span 0.24 eV, or 22% of r²SCAN+rVV10's value.", "zero_point_term_to_add_eV": {"r²SCAN+rVV10": -0.11}}, {"quantity": "reverse barrier", "definition": "The energy of the saddle less that of the path's end.", "eV": {"r²SCAN+rVV10": 0.7, "HSE06-D3(BJ)": 0.74, "rev-vdW-DF2": 0.69, "RPBE": 0.92, "ωB97M-V": 0.81}, "agreement": "The slab's 4 methods with dispersion span 0.12 eV, or 17% of r²SCAN+rVV10's value.", "zero_point_term_to_add_eV": {"r²SCAN+rVV10": -0.17}}, {"quantity": "largest rise", "definition": "Each method's own largest rise from one state to a later one, between the reactants and the products, among the states that it calculated. In r²SCAN+rVV10 it's from the surface before the step to the products apart.", "eV": {"r²SCAN+rVV10": 1.47, "HSE06-D3(BJ)": 1.45, "rev-vdW-DF2": 1.23, "RPBE": 1.01, "ωB97M-V": 1.62}, "agreement": "The slab's 4 methods with dispersion span 0.39 eV, or 27% of r²SCAN+rVV10's value.", "zero_point_term_to_add_eV": {"r²SCAN+rVV10": -0.02}}, {"quantity": "reaction energy", "definition": "The energy of the products apart less that of the surface before the step. It's negative where the step releases energy. The surface after was relaxed from this path's end, and may not be in its lowest form.", "eV": {"r²SCAN+rVV10": 1.47, "HSE06-D3(BJ)": 1.45, "rev-vdW-DF2": 1.23, "RPBE": -0.2, "ωB97M-V": 1.62}, "agreement": "The slab's 4 methods with dispersion agree on the sign, and span 0.39 eV, or 27% of r²SCAN+rVV10's value. RPBE, without dispersion, has the opposite sign to r²SCAN+rVV10.", "zero_point_term_to_add_eV": {"r²SCAN+rVV10": -0.02}}, {"quantity": "reaction energy before anything leaves", "definition": "The energy of the path's end less that of the surface before the step.", "eV": {"r²SCAN+rVV10": 0.39, "HSE06-D3(BJ)": 0.38, "rev-vdW-DF2": 0.33, "RPBE": 0.09, "ωB97M-V": 0.46}, "agreement": "The slab's 4 methods with dispersion agree on the sign, and span 0.13 eV, or 33% of r²SCAN+rVV10's value. RPBE, without dispersion, has the same sign as r²SCAN+rVV10.", "zero_point_term_to_add_eV": {"r²SCAN+rVV10": 0.06}}, {"quantity": "desorption energy of what leaves", "definition": "The energy of the products apart less that of the path's end. It includes the surface's relaxation afterwards, and no barrier to it was searched for.", "eV": {"r²SCAN+rVV10": 1.08, "HSE06-D3(BJ)": 1.07, "rev-vdW-DF2": 0.9, "RPBE": -0.29, "ωB97M-V": 1.16}, "agreement": "The slab's 4 methods with dispersion agree on the sign, and span 0.26 eV, or 24% of r²SCAN+rVV10's value. RPBE, without dispersion, has the opposite sign to r²SCAN+rVV10.", "zero_point_term_to_add_eV": {"r²SCAN+rVV10": -0.08}}], "rate_constants": {"about": "log₁₀ of rates in s⁻¹ over one saddle at one site, by harmonic transition-state theory. Each takes its method's energies, and r²SCAN+rVV10's quantum vibrations of the atoms that the zero-point terms cover, with those under 50 cm⁻¹ raised to that. The spread is that of the methods with dispersion. It isn't the whole error, since tunnelling, other paths, anharmonic motion and the other atoms' entropy are left out. None is given where a barrier is too low for the theory, or from a molecule that the method binds by under 3kT. They haven't been checked against measurements, and aren't rates of growth or etching.", "tables": [{"of": "From the surface before the step over the saddle. The products lie above this saddle, so the whole step can be far slower.", "rates": [{"celsius": 100, "log10_per_second": {"r²SCAN+rVV10": -0.6, "HSE06-D3(BJ)": -0.9, "rev-vdW-DF2": 0.3, "RPBE": 0.6, "ωB97M-V": -3.0}, "spread_in_decades": 3.3}, {"celsius": 200, "log10_per_second": {"r²SCAN+rVV10": 2.2, "HSE06-D3(BJ)": 2.0, "rev-vdW-DF2": 2.9, "RPBE": 3.1, "ωB97M-V": 0.3}, "spread_in_decades": 2.6}, {"celsius": 300, "log10_per_second": {"r²SCAN+rVV10": 4.1, "HSE06-D3(BJ)": 3.9, "rev-vdW-DF2": 4.7, "RPBE": 4.8, "ωB97M-V": 2.5}, "spread_in_decades": 2.2}, {"celsius": 400, "log10_per_second": {"r²SCAN+rVV10": 5.4, "HSE06-D3(BJ)": 5.2, "rev-vdW-DF2": 5.9, "RPBE": 6.0, "ωB97M-V": 4.0}, "spread_in_decades": 1.9}]}, {"of": "Backwards from the path's end over the saddle. The molecule can desorb instead, so this doesn't rank gases by how readily they react.", "rates": [{"celsius": 100, "log10_per_second": {"r²SCAN+rVV10": 5.0, "HSE06-D3(BJ)": 4.5, "rev-vdW-DF2": 5.1, "RPBE": null, "ωB97M-V": 3.5}, "spread_in_decades": 1.6}, {"celsius": 200, "log10_per_second": {"r²SCAN+rVV10": 6.5, "HSE06-D3(BJ)": 6.1, "rev-vdW-DF2": 6.6, "RPBE": null, "ωB97M-V": 5.4}, "spread_in_decades": 1.2}, {"celsius": 300, "log10_per_second": {"r²SCAN+rVV10": 7.5, "HSE06-D3(BJ)": 7.2, "rev-vdW-DF2": 7.6, "RPBE": null, "ωB97M-V": 6.6}, "spread_in_decades": 1.0}, {"celsius": 400, "log10_per_second": {"r²SCAN+rVV10": 8.2, "HSE06-D3(BJ)": 8.0, "rev-vdW-DF2": 8.3, "RPBE": null, "ωB97M-V": 7.5}, "spread_in_decades": 0.8}]}]}, "notes": ["A separate search over sites and conformers found no product of this equation alone that lies more than 0.05 eV below this path's."], "states": {"about": "All of these are r²SCAN+rVV10's, unless a key names another method. An atom's number is its place in the cell, and a bonded neighbour is any atom within about 1.3 times the sum of the covalent radii, which at a saddle can be a mere contact. Energies count from the surface before the step, with any arriving gas far away. An imaginary wavenumber is from DFT's curvature along a direction that the optimiser's model gave, so its size is a lower limit. A slab's gap and edges are those of the whole thin slab at its k-points, surface states and underside included, so they aren't the material's own. Where a molecule has no bound empty level, its LUMO is a state of its box. The dipole is the whole cell's, and is positive where its positive end is on top.", "in_order": [{"state": "the surface before the step", "is": "a minimum", "energy_eV": 0.0, "lengths_Å": {"H122–N137": 4.66, "O117–H122": 0.96, "Zr100–N137": 2.39, "Zr125–N137": 2.31}, "bonded_neighbours_Å": {"Zr100": "O94 2.07, O79 2.12, O107 2.13, O109 2.20, O113 2.24, O89 2.27, N137 2.39", "O117": "H122 0.96, Zr91 2.20, Zr103 2.21", "H122": "O117 0.96", "Zr125": "O119 1.91, O115 2.10, O113 2.27, N137 2.31, C128 2.54, C127 2.55, C129 2.56, C126 2.59, C130 2.60", "N137": "C136 1.47, C138 1.47, Zr125 2.31, Zr100 2.39"}, "bader_charges_e": {"Zr100": 2.66, "O117": -1.27, "H122": 0.57, "Zr125": 2.43, "N137": -1.24}, "gap_eV": {"r²SCAN+rVV10": 3.42, "HSE06-D3(BJ)": 4.45}, "band_edges_from_the_vacuum_eV": {"r²SCAN+rVV10": {"highest_filled": -5.55, "lowest_empty": -2.12}, "HSE06-D3(BJ)": {"highest_filled": -6.15, "lowest_empty": -1.7}}, "dipole_e_Å": 0.0}, {"state": "the path's start", "is": "a minimum", "energy_eV": 0.03, "lengths_Å": {"H122–N137": 3.08, "O117–H122": 0.96, "Zr100–N137": 2.41, "Zr125–N137": 2.33}}, {"state": "the saddle", "is": "a saddle", "energy_eV": 1.09, "lengths_Å": {"H122–N137": 1.43, "O117–H122": 1.16, "Zr100–N137": 2.39, "Zr125–N137": 3.41}, "angles_deg": {"O117–H122–N137": 169, "Zr100–N137–H122": 87, "Zr125–N137–H122": 140}, "imaginary_wavenumber_per_cm": 816, "bonded_neighbours_Å": {"Zr100": "O94 2.06, O107 2.07, O79 2.12, O109 2.23, O113 2.25, O89 2.32, N137 2.39", "O117": "H122 1.16, Zr91 2.11, Zr103 2.13", "H122": "O117 1.16", "Zr125": "O119 1.90, O115 1.98, O113 2.10, C128 2.55, C127 2.55, C129 2.58, C126 2.61, C130 2.63", "N137": "C138 1.46, C136 1.47, Zr100 2.39"}, "bader_charges_e": {"Zr100": 2.66, "O117": -1.28, "H122": 0.55, "Zr125": 2.43, "N137": -1.2}, "gap_eV": {"r²SCAN+rVV10": 3.16, "HSE06-D3(BJ)": 4.13}, "dipole_e_Å": 0.05}, {"state": "the path's end", "is": "a minimum", "energy_eV": 0.39, "lengths_Å": {"H122–N137": 1.02, "O117–H122": 2.18, "Zr100–N137": 2.57, "Zr125–N137": 3.58}, "bonded_neighbours_Å": {"Zr100": "O94 2.06, O79 2.06, O107 2.08, O109 2.21, O113 2.24, O89 2.28, N137 2.57", "O117": "Zr91 1.99, Zr103 2.01", "H122": "N137 1.02", "Zr125": "O119 1.90, O115 1.97, O113 2.07, C127 2.56, C128 2.57, C129 2.61, C126 2.61, C130 2.64", "N137": "H122 1.02, C138 1.47, C136 1.47, Zr100 2.57"}, "bader_charges_e": {"Zr100": 2.65, "O117": -1.24, "H122": 0.4, "Zr125": 2.43, "N137": -1.11}, "gap_eV": {"r²SCAN+rVV10": 4.1, "HSE06-D3(BJ)": 5.06}, "dipole_e_Å": 0.2}, {"state": "the surface after the step", "is": "a minimum", "bonded_neighbours_Å": {"Zr100": "O79 1.99, O94 2.04, O107 2.08, O109 2.18, O113 2.22, O89 2.27", "O117": "Zr91 1.98, Zr103 1.99", "Zr125": "O119 1.90, O115 1.98, O113 2.06, C127 2.54, C128 2.55, C129 2.57, C126 2.59, C130 2.60"}, "bader_charges_e": {"Zr100": 2.63, "O117": -1.22, "Zr125": 2.43}, "gap_eV": {"r²SCAN+rVV10": 4.11, "HSE06-D3(BJ)": 5.02}, "band_edges_from_the_vacuum_eV": {"r²SCAN+rVV10": {"highest_filled": -6.33, "lowest_empty": -2.22}, "HSE06-D3(BJ)": {"highest_filled": -6.82, "lowest_empty": -1.8}}, "dipole_e_Å": -0.01}, {"state": "the leaving gas", "is": "a molecule of C₂H₇N", "lengths_Å": {"H122–N137": 1.01}, "bonded_neighbours_Å": {"H122": "N137 1.01", "N137": "H122 1.01, C136 1.45, C138 1.45"}, "bader_charges_e": {"H122": 0.34, "N137": -1.03}, "homo_lumo_gap_eV": {"r²SCAN+rVV10": 5.15, "HSE06-D3(BJ)": 5.6}}]}, "structures": {"about": "Positions in Å of the reacting groups and the atoms that hold them, with the vacuum along +z. The slab is periodic in its plane, so two bonded atoms may be printed a cell apart. The minima and saddles are r²SCAN+rVV10's.", "the path's start": "O79 5.22 10.32 12.49; O89 3.17 11.17 13.71; Zr91 8.56 12.88 14.02; O94 7.24 11.31 14.40; Zr100 5.24 10.76 14.56; Zr103 5.77 14.71 14.60; O107 4.87 12.84 14.88; O109 6.37 8.90 14.73; O113 3.76 9.27 15.32; O117 7.40 13.75 15.69; H122 7.05 13.02 16.22; Zr125 2.77 10.58 16.88; C136 5.57 11.95 17.68; N137 5.09 10.77 16.97; C138 5.76 9.61 17.57; H139 6.67 12.01 17.65; H140 5.13 12.85 17.27; H141 5.32 11.91 18.75; H142 5.66 9.62 18.66; H143 5.33 8.67 17.21; H144 6.83 9.59 17.34", "the saddle": "O79 5.19 10.30 12.49; O89 3.12 11.14 13.68; Zr91 8.51 12.89 14.06; O94 7.22 11.26 14.12; Zr100 5.25 10.83 14.54; Zr103 5.81 14.68 14.63; O107 4.78 12.84 14.71; O109 6.36 8.91 14.81; O113 3.75 9.44 15.49; O117 7.23 13.46 15.64; H122 6.70 12.52 16.08; Zr125 2.61 10.58 16.83; C136 5.34 12.60 17.62; N137 5.87 11.55 16.73; C138 6.65 10.64 17.58; H139 6.16 13.13 18.12; H140 4.74 13.31 17.07; H141 4.70 12.19 18.41; H142 6.02 10.20 18.37; H143 7.05 9.81 17.00; H144 7.48 11.15 18.08", "the path's end": "O79 5.19 10.30 12.48; O89 3.13 11.15 13.66; Zr91 8.47 12.95 14.11; O94 7.20 11.27 14.20; Zr100 5.22 10.78 14.49; Zr103 5.87 14.66 14.68; O107 4.81 12.79 14.82; O109 6.32 8.89 14.78; O113 3.69 9.52 15.55; O117 7.35 13.65 15.60; H122 6.80 11.71 16.43; Zr125 2.50 10.57 16.87; C136 5.45 12.28 17.77; N137 6.01 11.24 16.89; C138 6.51 10.11 17.69; H139 6.22 12.69 18.44; H140 5.01 13.07 17.18; H141 4.66 11.85 18.40; H142 5.65 9.59 18.13; H143 7.05 9.41 17.07; H144 7.16 10.45 18.51"}, "run_times": ["search for the lowest product with the learned potential PET-MAD and D3(BJ), 3 runs (144 to 164 atoms): 489 to 847 s each on 16 vCPUs (AMD EPYC, Intel Xeon).", "first guesses at the step's saddles with the learned potential PET-MAD and D3(BJ), 3 runs (144 to 164 atoms): 592 to 680 s each on 16 vCPUs (AMD EPYC, Intel Xeon).", "relaxations with a learned potential, and not DFT, 3 runs (134 to 154 atoms): 18 to 50 s each on one shared H100.", "checks of the proposed structures with the learned potential PET-MAD and D3(BJ), 4 runs (144 to 164 atoms): 65 to 207 s each on 8 vCPUs (AMD EPYC, Intel Xeon).", "r²SCAN+rVV10 relaxation in our DFT code, with the learned potential PET-MAD choosing the steps, 15 runs (126 to 154 atoms): 38 to 297 s each on 16 vCPUs (AMD EPYC, Intel Xeon).", "r²SCAN+rVV10 single point in our DFT code, with a search for lower electronic states, 20 runs (126 to 154 atoms): 76 to 358 s each on 16 vCPUs (AMD EPYC, Intel Xeon).", "r²SCAN+rVV10 relaxation of a molecule in our DFT code, with the learned potential PET-MAD choosing the steps (38 atoms): 38 s on 16 vCPUs (AMD EPYC).", "r²SCAN+rVV10 single point of a molecule in our DFT code, with a search for lower electronic states (38 atoms): 39 s on 16 vCPUs (AMD EPYC).", "search for the step's paths with the learned potential PET-MAD and D3(BJ) (144 atoms): 6,940 s on 16 vCPUs (AMD EPYC).", "searches for saddles and their ends with a learned potential, and not DFT, 3 runs (144 atoms): 20 to 206 s each on one shared H100.", "turning groups about their bonds, with no energies: 4 s on 4 vCPUs (AMD EPYC).", "r²SCAN+rVV10 search for saddles and their ends in our DFT code, with the learned potential PET-MAD choosing the steps (144 atoms): 1,584 s on 16 vCPUs (Intel Xeon).", "r²SCAN+rVV10 relaxation of a molecule in our DFT code, with the learned potential PET-MAD choosing the steps, 2 runs (10 atoms): 23 to 26 s each on 8 vCPUs (AMD EPYC).", "r²SCAN+rVV10 single point of a molecule in our DFT code, with a search for lower electronic states, 2 runs (10 atoms): 25 to 27 s each on 8 vCPUs (AMD EPYC, Intel Xeon).", "rev-vdW-DF2 single point of a molecule in our DFT code, with a search for lower electronic states (10 atoms): 57 s on 8 vCPUs (Intel Xeon).", "RPBE single point of a molecule in our DFT code, with a search for lower electronic states (10 atoms): 36 s on 8 vCPUs (AMD EPYC).", "HSE06-D3(BJ) single point of a molecule in our DFT code, with a search for lower electronic states (10 atoms): 21 s on 8 vCPUs (AMD EPYC).", "ωB97M-V single point of a molecule in our DFT code, with a search for lower electronic states (10 atoms): 153 s on 8 vCPUs (AMD EPYC).", "rev-vdW-DF2 single point in our DFT code, with a search for lower electronic states (144 atoms): 103 s on 16 vCPUs (AMD EPYC).", "RPBE single point in our DFT code, with a search for lower electronic states (144 atoms): 57 s on 16 vCPUs (AMD EPYC).", "HSE06-D3(BJ) single point in our DFT code, with a search for lower electronic states (144 atoms): 32 s on one H100.", "ωB97M-V single point in our DFT code, with a search for lower electronic states (144 atoms): 38 s on one H100.", "rev-vdW-DF2 single points on 3 structures in our DFT code, with a search for lower electronic states (144 atoms): 221 s on 16 vCPUs (AMD EPYC).", "RPBE single points on 3 structures in our DFT code, with a search for lower electronic states (144 atoms): 177 s on 16 vCPUs (Intel Xeon 6975P-C).", "HSE06-D3(BJ) single points on 3 structures in our DFT code, with a search for lower electronic states (144 atoms): 1,378 s on 16 vCPUs (AMD EPYC).", "ωB97M-V single points on 3 structures in our DFT code, with a search for lower electronic states (144 atoms): 5,559 s on 16 vCPUs (AMD EPYC).", "r²SCAN+rVV10 force constants by finite differences in our DFT code, 4 runs (134 to 144 atoms): 705 to 3,176 s each on 16 vCPUs (AMD EPYC, Intel Xeon).", "r²SCAN+rVV10 force constants by finite differences in our DFT code (10 atoms): 184 s on 8 vCPUs (AMD EPYC)."]}